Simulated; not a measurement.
{"formula": "BaSrZnTe3", "space_group": "Pnma", "property": "effective masses", "method": {"name": "r²SCAN+rVV10 without spin–orbit coupling or phonons, as the bare bands' conductivity masses, averaged over each edge's carriers at 300 K", "program": "The DFT code and BoltzTraP2 26.3.1", "known_error": "In our tests against HSE06 with spin–orbit coupling, r²SCAN's mean masses were 8% off for the electrons of 12 semiconductors and 13% off for the holes of nine, which were mostly too light."}, "notes": ["A carrier's mass is the harmonic mean over directions.", "The distance to the next band is the least at one k-point, among the states within 0.1 eV of the edge.", "Spin–orbit coupling on its heavy atoms can change the masses markedly.", "The remaining notes are on the crystal's structure and ground state.", "The gap in r²SCAN+rVV10 is typically 20 to 30% too narrow, by our tests.", "With spin–orbit coupling a gap in r²SCAN+rVV10 is usually too narrow, so it needn't be nearer the real one than the gap without."], "caution": "The crystal's structure or ground state is in some doubt; see the notes after the results.", "structure": {"cell": {"a": 9.917, "b": 4.608, "c": 17.998}, "sites": [["Ba", "4c", 0.0797, 0.25, 0.206], ["Sr", "4c", 0.2763, 0.25, 0.9581], ["Zn", "4c", 0.1418, 0.25, 0.6347], ["Te", "4c", 0.1866, 0.25, 0.78], ["Te", "4c", 0.3683, 0.25, 0.559], ["Te", "4c", 0.4969, 0.25, 0.1017]], "relaxed_in": "r²SCAN+rVV10", "starting_structure": "a calculated one from the Open Quantum Materials Database"}, "values": {"electron_mass_mₑ": 0.41, "electron_masses_by_direction_mₑ": {"along b": 0.19, "along a": 0.81, "along c": 1.4}, "electron_density_of_states_mass_mₑ": 0.58, "effective_density_of_conduction_states_at_300_K_per_cm3": 1.1e+19, "conduction_bottom_at": "Γ", "distance_to_the_next_conduction_band_eV": 0.0, "hole_mass_mₑ": 1.1, "hole_masses_by_direction_mₑ": {"along a": 0.94, "along c": 1.1, "along b": 1.2}, "hole_density_of_states_mass_mₑ": 1.5, "effective_density_of_valence_states_at_300_K_per_cm3": 4.8e+19, "valence_top_at": "Γ", "distance_to_the_next_valence_band_eV": 0.0}, "ground_state": {"method": "r²SCAN+rVV10", "program": "dft", "energy_above_hull_meV_per_atom": 39, "magnetic_order": "none"}, "notes_on_the_results": {"notes": ["The remaining notes are on the crystal's structure and ground state.", "The ground state's band edges weren't searched for again with spin–orbit coupling, so its gap with that may be too wide."]}, "run_times": {"this_property": ["r²SCAN+rVV10 single point with band energies, 6 runs (24 atoms, 12 k-points): from 19 s (bands at 22 k-points) to 2.1 min (bands at 320 k-points) on 16 vCPUs (AMD EPYC), summing to 7.2 min.", "BoltzTraP2, band interpolation and Boltzmann transport (24 atoms, 12 bands, 512 irreducible k-points): 7 s on 4 vCPUs (Intel Xeon).", "Together these used 1.9 vCPU-hours."]}}